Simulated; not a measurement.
{"formula": "CoIn2NpO8", "space_group": "C2/m", "property": "electric field gradients and quadrupole couplings", "method": {"name": "r²SCAN+U (U = 2.3 eV on Co and 1 eV on Np)", "program": "dft", "known_error": "In our tests on 74 crystals, none a known magnet or with a U, 83 quadrupole couplings lay typically 10% from the measured ones, but small ones can be far off, and in four salts with nearly degenerate d orbitals Fe's Mössbauer splittings were mostly 1.6 to 3 times too large."}, "notes": ["The gradients are for atoms at rest. Vzz is the tensor's principal value of largest size. A coupling is the size of eQVzz/h, for the isotope's tabulated quadrupole moment Q (Stone, IAEA, INDC(NDS)-0833, 2021). A site's number counts its element's sites in the structure's order.", "Spin–orbit coupling is left out, which can move the gradients at and beside In and Np. In our tests it moved some heavy elements' by next to nothing, and Bi's in Bi₂Se₃ by over half.", "The gradients are those of the magnetic state, whose order, uneven filling of the orbitals or slight distortion can give a site a gradient or an asymmetry that the structure's symmetry forbids. Where it makes a site's atoms differ, the largest is given. An NQR line leaves out the hyperfine field of that order, which would split it.", "The remaining notes are on the crystal's structure and ground state.", "In our tests on oxides, the gap in r²SCAN with a U missed measured ones by 0.5 eV on average, and was about as often too wide as too narrow.", "With spin–orbit coupling a gap in r²SCAN+U is usually too narrow, so it needn't be nearer the real one than the gap without.", "r²SCAN+U can choose the wrong magnetic order, or give one to a crystal that really has none."], "caution": "Some of these results are doubtful; see the notes after them.", "values": {"sites": {"Co": {"Vzz_1e21_V_per_m2": -8.68, "asymmetry": 0.39, "isotope": "59Co", "quadrupole_coupling_size_MHz": 88.2, "highest_NQR_line_MHz": 18.6}, "In": {"Vzz_1e21_V_per_m2": 8.47, "asymmetry": 0.65, "Vzz_axis": "towards a neighbouring O", "isotope": "115In", "quadrupole_coupling_size_MHz": 158, "highest_NQR_line_MHz": 25.4}, "Np": {"Vzz_1e21_V_per_m2": null}, "O1": {"Vzz_1e21_V_per_m2": -9.45, "asymmetry": 0.9, "isotope": "17O", "quadrupole_coupling_size_MHz": 5.85, "highest_NQR_line_MHz": 1.57}, "O2": {"Vzz_1e21_V_per_m2": -4.83, "asymmetry": 0.44, "isotope": "17O", "quadrupole_coupling_size_MHz": 2.99, "highest_NQR_line_MHz": 0.865}, "O3": {"Vzz_1e21_V_per_m2": -7.87, "asymmetry": 0.42, "isotope": "17O", "quadrupole_coupling_size_MHz": 4.87, "highest_NQR_line_MHz": 1.41}, "O4": {"Vzz_1e21_V_per_m2": 5.08, "asymmetry": 0.83, "isotope": "17O", "quadrupole_coupling_size_MHz": 3.14, "highest_NQR_line_MHz": 0.855}}}, "structure": {"cell": {"a": 7.079, "b": 6.611, "c": 6.539, "beta": 95.6}, "sites": [["Co", "2a", 0, 0, 0], ["In", "4i", 0.4703, 0, 0.2326], ["Np", "2c", 0, 0, 0.5], ["O", "4g", 0, 0.2846, 0], ["O", "4h", 0, 0.305, 0.5], ["O", "4i", 0.1683, 0, 0.2409], ["O", "4i", 0.1986, 0, 0.711]], "relaxed_in": "r²SCAN+U (U = 2.3 eV on Co and 1 eV on Np)", "starting_structure": "a calculated one from the Alexandria database"}, "ground_state": {"method": "r²SCAN+U", "program": "dft", "energy_above_hull_meV_per_atom": 120, "magnetic_order": "antiferromagnetic", "kind_of_order_is_decided_in_this_method": false}, "notes_on_the_results": {"notes": ["In 10²¹ V/m², Vzz comes out as +85.4 (asymmetry 0.09) at Np. That isn't given as a value, since the f shell may be partly filled, and this calculation can't be relied on for which of its orbitals are filled.", "By Löwdin's projections, In's p orbital along the axis of Vzz holds 0.38 electrons, and the two across it 0.38 each on average. These counts move charge from anions to cations, so they compare only between sites with like neighbours, and to about 0.03 electron. In our tests an imbalance of under 0.2 electron followed the gradient poorly.", "Where the asymmetry is near 1, Vzz's sign and axis say little.", "The remaining notes are on the crystal's structure and ground state.", "The magnetic order is undecided, since the lowest states are too close to rank with confidence.", "The gap depends on the order: in r²SCAN+U and on the same k-points, another state, with a net moment of 2.0 μB per formula unit, has a gap that is 0.12 eV narrower.", "The electrons with a U may settle in several states, and this is the lowest that a search found in this cell."]}, "run_times": {"this_property": ["r²SCAN+U single point with electric field gradients (24 atoms, 128 k-points, spin-polarised): 70 s on 16 vCPUs (Intel Xeon).", "r²SCAN+U single point (24 atoms, 128 k-points, spin-polarised): 81 s on 16 vCPUs (Intel Xeon).", "Together these used 40 vCPU-minutes."]}}